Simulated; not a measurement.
{"formula": "La4Co3RuO12", "space_group": "P-1", "property": "magnetic ordering temperature, exchange couplings and magnons", "method": {"name": "r²SCAN+U (U = 2.3 eV on Co) fit to collinear orders' energies, with a classical Monte Carlo", "program": "The DFT code and UppASD 6.0.2", "known_error": "On oxides and fluorides with a U it was mostly too low, and came within a quarter of the measured ordering temperature for 7 of 9 in our first test but only 1 of 11 in a second, where it gave 0.1 to 2 times the measured one, and it was far too high for a ferromagnetic iodide."}, "notes": ["These values belong to the calculated collinear order, which may well not be the real one, and another order would have others.", "The couplings are from the energies of collinear orders, with the relaxed crystal held. 37 runs were made, in cells of up to 40 atoms. The k-meshes have 16 to 36 points.", "The Curie–Weiss temperature is much rougher than an ordering temperature, and can have the wrong sign where couplings compete.", "A coupling's neighbours are the number of such pairs that an atom of its first site has, on average.", "With the same couplings, quantum spins S would have mean-field and Curie–Weiss temperatures (S + 1)/S times as large as these classical ones.", "With a U the couplings and magnons may still be too strong. Classical spins order too low, which can hide that in the temperature.", "An element's sites are numbered as they come in the structure.", "The remaining notes are on the crystal's structure and ground state.", "r²SCAN+U can choose the wrong magnetic order, or give one to a crystal that really has none."], "caution": "Some of these results are doubtful; see the notes after them.", "structure": {"cell": {"a": 5.535, "b": 5.58, "c": 7.86, "alpha": 89.83, "beta": 89.7, "gamma": 90.24}, "sites": [["La", "2i", 0.0099, 0.4554, 0.7628], ["La", "2i", 0.4953, 0.9643, 0.7624], ["Co", "1a", 0, 0, 0], ["Co", "1b", 0, 0, 0.5], ["Co", "1e", 0.5, 0.5, 0], ["Ru", "1h", 0.5, 0.5, 0.5], ["O", "2i", 0.077, 0.9836, 0.2435], ["O", "2i", 0.2206, 0.7041, 0.542], ["O", "2i", 0.2067, 0.7206, 0.9617], ["O", "2i", 0.2784, 0.208, 0.9622], ["O", "2i", 0.2983, 0.2189, 0.5443], ["O", "2i", 0.4242, 0.4867, 0.2584]], "relaxed_in": "r²SCAN+U (U = 2.3 eV on Co)", "starting_structure": "a guess, made by putting other elements into another crystal's structure, and relaxing or resizing it with learned potentials"}, "values": {"curie_temperature_K": null, "mean_field_temperature_K": null, "curie_weiss_temperature_K": 102, "model_keeps_the_order": null, "magnon_bandwidth_meV": null, "mean_spins_with_what_they_induce_μB": {"Co2": 3.0, "Co3": 3.0, "Ru": 3.0}, "chief_couplings": [{"pair": "Co2–Ru", "distance_Å": 3.92, "neighbours": 2, "J_meV": 5.59}, {"pair": "Co2–Ru", "distance_Å": 3.94, "neighbours": 2, "J_meV": -2.42}, {"pair": "Co3–Ru", "distance_Å": 3.93, "neighbours": 2, "J_meV": 1.75}, {"pair": "Co3–Co3", "distance_Å": 5.53, "neighbours": 2, "J_meV": 3.52}, {"pair": "Co3–Co3", "distance_Å": 5.58, "neighbours": 2, "J_meV": 4.0}, {"pair": "Co3–Co3", "distance_Å": 7.84, "neighbours": 2, "J_meV": 4.12}, {"pair": "Co3–Co3", "distance_Å": 7.86, "neighbours": 2, "J_meV": 2.45}, {"pair": "Co2–Co3", "distance_Å": 5.54, "neighbours": 2, "J_meV": 2.4}, {"pair": "Co2–Co3", "distance_Å": 5.57, "neighbours": 2, "J_meV": 2.44}, {"pair": "Co2–Co3", "distance_Å": 5.57, "neighbours": 2, "J_meV": 2.23}, {"pair": "Co2–Co3", "distance_Å": 5.57, "neighbours": 2, "J_meV": 2.18}, {"pair": "Ru–Ru", "distance_Å": 5.58, "neighbours": 2, "J_meV": -1.89}, {"pair": "Ru–Ru", "distance_Å": 7.86, "neighbours": 2, "J_meV": -2.37}, {"pair": "Co2–Co2", "distance_Å": 7.84, "neighbours": 2, "J_meV": -5.56}, {"pair": "Co2–Co2", "distance_Å": 7.86, "neighbours": 2, "J_meV": 6.93}]}, "ground_state": {"method": "r²SCAN+U", "program": "dft", "energy_above_hull_meV_per_atom": 0, "magnetic_order": "ferromagnetic", "kind_of_order_is_decided_in_this_method": false}, "notes_on_the_results": {"notes": ["Those differ slightly, which adds to the error of any difference between the runs, and can by itself fail a check.", "Some of its fitted couplings may be false, so none of these values can be relied on.", "They are fitted to E = −Σ J e·e over pairs of unit vectors, so a positive J favours parallel spins. There are 21 couplings, out to 7.9 Å, which take in those of longer bonds. Of the couplings, 6 are too small to tell from none, and taken as none. The fit has no separate term for 2 bonds within that reach, the shortest at 6.81 Å, so their couplings are either missing or taken in by others. The fit misses the energies by 0.65 meV per spin, where those energies span 20 meV per spin. So large a misfit could hide weak couplings that matter, so the results are rough.", "All of one atom's couplings add up to: Co2 +27.6, Co3 +50.2, Ru +1.32 meV.", "Cooled in UppASD, the model ends in a spiral or canted state, 1.2 meV per spin below this order. That gain is 8.2% of the cooled state's energy. In that state the Co2–Ru pairs at 3.92 Å that are parallel in this order have a mean cosine of +0.62, and the Co2–Ru pairs at 3.94 Å that are parallel in this order have a mean cosine of +0.05. The gain is under twice what the fit misses its own energies by, so it doesn't show which state is really lower.", "In a classical Monte Carlo (UppASD) the cooled state orders at 112 K, against 150 K in mean field. Since that state isn't the collinear order that was calculated, neither of its temperatures is given as a value.", "The fit has strong couplings of opposite signs at about 7.8 Å. They may stand in for a longer bond that it lacks, in which case its ordering temperature and magnons may be far off.", "The remaining notes are on the crystal's structure and ground state.", "The magnetic order is undecided, since the lowest states are too close to rank with confidence.", "The gap depends on the order: in r²SCAN+U and on the same k-points, another state, with opposed spins and no net moment, has a gap that is 0.14 eV wider.", "The crystal has moments on Ru, which has no U, and in our tests on such compounds the gap in r²SCAN+U was typically a third of HSE06's.", "The ground state leaves out spin–orbit coupling, which is strong on Ru, and can change or remove the moments, and with them the order and any gap."]}, "run_times": {"this_property": ["r²SCAN+U single point, 6 runs (40 atoms, 16 k-points, spin-polarised): 12 to 15 min each on 16 vCPUs (AMD EPYC), summing to 79 min.", "r²SCAN+U single point, 31 runs (spin-polarised): from 8 s (20 atoms, 36 k-points) to 3.7 min (40 atoms, 3×3×3 k-mesh) on 16 vCPUs (AMD EPYC), summing to 32 min.", "UppASD, classical Heisenberg Monte Carlo temperature scan with the model's ground state (3 spins and 22 couplings per cell, supercells of some thousands of spins): 35 s on 16 vCPUs (AMD EPYC).", "Together these used 30 vCPU-hours."]}}